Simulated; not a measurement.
{"material": "amorphous Ta₀.₇Pr₀.₃O₂.₂ on GaN", "family": "amorphous insulators on GaN and silicon carbide", "design": {"channel": "GaN", "host": "Ta", "guest": "Pr", "share": 0.3, "nitrogen": 0}, "what": "one periodic stack of amorphous Ta₀.₇Pr₀.₃O₂.₂ and GaN(0001), with two interfaces", "formula": "Ga120Pr9Ta21H18N120O75", "method": "Quenched from the melt with the learned potential PET-MAD, and partly relaxed in r²SCAN (our DFT code) with the channel's inner planes held. The barriers use this stack's line-up, HSE06 edges for the channel, and dielectric-dependent PBE0 edges for the vibrating glass. The channel is two mirrored halves, whose backs are capped with hydrogen and face each other across a gap.", "check_against_measurements": {"summary": "Barriers for holes were compared with 18 photoemission values from three groups, mostly of simple oxides on GaN. A change of insulator within one group's values was 0.63 eV off, against 1.03 eV for predicting no change, but among the metal oxides alone it was hardly better than predicting no change. Barriers for electrons failed the same check (1.6 eV off, no better than no change), and oxynitrides, the interface's own dipole and the other properties are unchecked.", "properties": {"barrier for holes": {"bar": "missed, with an error in a change of 0.63 eV, where 0.5 was allowed and predicting no change gives 1.03", "least_change_taken_as_resolved": "0.65 eV"}}, "failed": {"barrier for electrons": "an error in a change of 1.63 eV, against a bar of 0.50 and 1.60 for predicting no change"}}, "known_limit": "Against 12 measured cases on GaN and SiC, ten of this method's conduction edges were within about 0.8 eV, as often high as low. MgO's was about 3 eV too low, and that of an oxide of Al and Ti 1.5 eV too high. So a change in the barrier for electrons between insulators was no better than predicting none. Where our DFT code holds a lanthanide's 4f shell in the core, it uses pslibrary's PAW files with an added f projector. That projector was set by agreement with VASP, so a repeat in VASP isn't wholly independent.", "caveats": ["The learned potential treated Pr as La. DFT has Pr with its 4f shell in the core, so the edges leave out any 4f levels.", "By our own rule, a cell is partly crystallised if its cations' strongest Bragg peak is over half a perfect crystal's. Glassy ones have 0.15 to 0.4 of it, and some lie between.", "The hybrid's gaps of these glasses can miss those of real films by about 2 eV either way. Silica's is 9.9 eV against a measured 8.9 (Afanas'ev and Stesmans, 2000), and MgO's barriers on GaN are 2.3 eV for holes and 0.1 for electrons, against a measured 1.2 and 2.8 (Supardan and colleagues, 2019)."], "against_photoemission": "This very pair wasn't compared. In the check's Ta₂O₅ on GaN, the insulator's conduction edge over the channel's valence edge is 0.78 eV above one group's measured value, and the barrier for holes is 0.44 eV above one group's measured value. This design may miss by another amount.", "quench_ps": 13.8, "partly_crystallised": false, "strongest_bragg_peak_of_the_cations": 0.319, "barriers_ev": {"electrons": 1.777, "holes": 0.717}, "r2scan_gap_at_one_k_point_ev": 2.059, "largest_force_left_ev_angstrom": 0.083, "structure_from_learned_potential": {"lattice_angstrom": [[9.567, 5.524, 0.0], [-9.567, 5.524, 0.0], [0.0, 0.0, 45.23]], "sites_fractional": [["Ga", 0.9999, 0.5019, 0.6203], ["Ga", 0.1592, 0.8312, 0.6206], ["Ga", 0.9967, 0.9963, 0.6185], ["Ga", 0.1659, 0.3327, 0.6196], ["Ga", 0.3301, 0.6666, 0.6199], ["Ga", 0.3271, 0.163, 0.6218], ["Ga", 0.4985, 0.5009, 0.6198], ["Ga", 0.6624, 0.8286, 0.6211], ["Ga", 0.5001, 0.0018, 0.6192], ["Ga", 0.6649, 0.3354, 0.6202], ["Ga", 0.829, 0.6651, 0.6221], ["Ga", 0.8359, 0.1752, 0.6176], ["N", 0.1653, 0.6686, 0.6064], ["N", 0.3298, 0.9979, 0.6068], ["N", 0.1638, 0.1652, 0.6059], ["N", 0.3326, 0.5011, 0.6056], ["N", 0.4982, 0.8328, 0.6067], ["N", 0.4948, 0.3305, 0.6076], ["N", 0.6647, 0.6655, 0.6057], ["N", 0.829, 0.0008, 0.6071], ["N", 0.6656, 0.1696, 0.6054], ["N", 0.832, 0.5014, 0.6063], ["N", 0.9933, 0.8285, 0.6053], ["N", 0.0043, 0.3389, 0.6049], ["Ga", 0.1664, 0.667, 0.5631], ["Ga", 0.3325, 0.9996, 0.5633], ["Ga", 0.1668, 0.1668, 0.5629], ["Ga", 0.3335, 0.5003, 0.5628], ["Ga", 0.5, 0.833, 0.5631], ["Ga", 0.4991, 0.3327, 0.5635], ["Ga", 0.667, 0.6666, 0.563], ["Ga", 0.8325, 0.9996, 0.5631], ["Ga", 0.6664, 0.1674, 0.5624], ["Ga", 0.8334, 0.5008, 0.5633], ["Ga", 0.9987, 0.8318, 0.5627], ["Ga", 0.0014, 0.3348, 0.5623], ["N", 0.0, 0.5, 0.5488], ["N", 0.1667, 0.8333, 0.5488], ["N", 0.0, 0.0, 0.5488], ["N", 0.1667, 0.3333, 0.5488], ["N", 0.3333, 0.6667, 0.5488], ["N", 0.3333, 0.1667, 0.5488], ["N", 0.5, 0.5, 0.5488], ["N", 0.6667, 0.8333, 0.5488], ["N", 0.5, 0.0, 0.5488], ["N", 0.6667, 0.3333, 0.5488], ["N", 0.8333, 0.6667, 0.5488], ["N", 0.8333, 0.1667, 0.5488], ["Ga", 0.0, 0.5, 0.5055], ["Ga", 0.1667, 0.8333, 0.5055], ["Ga", 0.0, 0.0, 0.5055], ["Ga", 0.1667, 0.3333, 0.5055], ["Ga", 0.3333, 0.6667, 0.5055], ["Ga", 0.3333, 0.1667, 0.5055], ["Ga", 0.5, 0.5, 0.5055], ["Ga", 0.6667, 0.8333, 0.5055], ["Ga", 0.5, 0.0, 0.5055], ["Ga", 0.6667, 0.3333, 0.5055], ["Ga", 0.8333, 0.6667, 0.5055], ["Ga", 0.8333, 0.1667, 0.5055], ["N", 0.1667, 0.6667, 0.4913], ["N", 0.3333, 1.0, 0.4913], ["N", 0.1667, 0.1667, 0.4913], ["N", 0.3333, 0.5, 0.4913], ["N", 0.5, 0.8333, 0.4913], ["N", 0.5, 0.3333, 0.4913], ["N", 0.6667, 0.6667, 0.4913], ["N", 0.8333, 1.0, 0.4913], ["N", 0.6667, 0.1667, 0.4913], ["N", 0.8333, 0.5, 0.4913], ["N", 0.0, 0.8333, 0.4913], ["N", 1.0, 0.3333, 0.4913], ["Ga", 0.1667, 0.6667, 0.4481], ["Ga", 0.3333, 1.0, 0.4481], ["Ga", 0.1667, 0.1667, 0.4481], ["Ga", 0.3333, 0.5, 0.4481], ["Ga", 0.5, 0.8333, 0.4481], ["Ga", 0.5, 0.3333, 0.4481], ["Ga", 0.6667, 0.6667, 0.4481], ["Ga", 0.8333, 1.0, 0.4481], ["Ga", 0.6667, 0.1667, 0.4481], ["Ga", 0.8333, 0.5, 0.4481], ["Ga", 0.0, 0.8333, 0.4481], ["Ga", 1.0, 0.3333, 0.4481], ["N", 0.0, 0.5, 0.4339], ["N", 0.1667, 0.8333, 0.4339], ["N", 0.0, 0.0, 0.4339], ["N", 0.1667, 0.3333, 0.4339], ["N", 0.3333, 0.6667, 0.4339], ["N", 0.3333, 0.1667, 0.4339], ["N", 0.5, 0.5, 0.4339], ["N", 0.6667, 0.8333, 0.4339], ["N", 0.5, 0.0, 0.4339], ["N", 0.6667, 0.3333, 0.4339], ["N", 0.8333, 0.6667, 0.4339], ["N", 0.8333, 0.1667, 0.4339], ["Ga", 0.0, 0.5, 0.3906], ["Ga", 0.1667, 0.8333, 0.3906], ["Ga", 0.0, 0.0, 0.3906], ["Ga", 0.1667, 0.3333, 0.3906], ["Ga", 0.3333, 0.6667, 0.3906], ["Ga", 0.3333, 0.1667, 0.3906], ["Ga", 0.5, 0.5, 0.3906], ["Ga", 0.6667, 0.8333, 0.3906], ["Ga", 0.5, 0.0, 0.3906], ["Ga", 0.6667, 0.3333, 0.3906], ["Ga", 0.8333, 0.6667, 0.3906], ["Ga", 0.8333, 0.1667, 0.3906], ["N", 0.1667, 0.6667, 0.3765], ["N", 0.3333, 1.0, 0.3765], ["N", 0.1667, 0.1667, 0.3765], ["N", 0.3333, 0.5, 0.3765], ["N", 0.5, 0.8333, 0.3765], ["N", 0.5, 0.3333, 0.3765], ["N", 0.6667, 0.6667, 0.3765], ["N", 0.8333, 1.0, 0.3765], ["N", 0.6667, 0.1667, 0.3765], ["N", 0.8333, 0.5, 0.3765], ["N", 0.0, 0.8333, 0.3765], ["N", 1.0, 0.3333, 0.3765], ["H", 0.3333, 1.0, 0.3539], ["H", 0.1667, 0.1667, 0.3539], ["H", 0.3333, 0.5, 0.3539], ["H", 0.5, 0.8333, 0.3539], ["H", 0.6667, 0.6667, 0.3539], ["H", 0.6667, 0.1667, 0.3539], ["H", 0.8333, 0.5, 0.3539], ["H", 0.0, 0.8333, 0.3539], ["H", 1.0, 0.3333, 0.3539], ["Ga", 0.0021, 0.4999, 0.0004], ["Ga", 0.1607, 0.8276, 0.9987], ["Ga", 0.9997, 0.9995, 0.0076], ["Ga", 0.1617, 0.3298, 0.0009], ["Ga", 0.3316, 0.669, 0.9975], ["Ga", 0.3314, 0.1639, 0.9983], ["Ga", 0.4973, 0.4943, 0.0023], ["Ga", 0.6638, 0.8304, 0.9999], ["Ga", 0.5006, 0.0024, 0.9997], ["Ga", 0.6667, 0.3345, 0.0026], ["Ga", 0.8289, 0.6639, 0.0015], ["Ga", 0.8314, 0.1688, 0.002], ["N", 0.1677, 0.6665, 0.014], ["N", 0.3293, 0.9962, 0.013], ["N", 0.1669, 0.166, 0.015], ["N", 0.3302, 0.5001, 0.0127], ["N", 0.499, 0.8335, 0.0129], ["N", 0.4954, 0.3278, 0.015], ["N", 0.6626, 0.6647, 0.0153], ["N", 0.8307, 0.9988, 0.0137], ["N", 0.665, 0.1654, 0.0157], ["N", 0.8365, 0.502, 0.0148], ["N", 0.9961, 0.8309, 0.0148], ["N", 0.9985, 0.3327, 0.0155], ["Ga", 0.1674, 0.6667, 0.057], ["Ga", 0.3328, 0.9995, 0.0565], ["Ga", 0.1689, 0.1684, 0.0584], ["Ga", 0.3329, 0.5011, 0.0569], ["Ga", 0.4991, 0.8332, 0.0567], ["Ga", 0.4991, 0.3321, 0.0579], ["Ga", 0.6663, 0.6665, 0.0579], ["Ga", 0.8314, 0.9997, 0.0582], ["Ga", 0.6659, 0.1661, 0.0581], ["Ga", 0.8344, 0.5002, 0.0578], ["Ga", 0.0001, 0.8314, 0.0584], ["Ga", 0.0, 0.3339, 0.058], ["N", 0.0, 0.5, 0.0716], ["N", 0.1667, 0.8333, 0.0716], ["N", 0.0, 0.0, 0.0716], ["N", 0.1667, 0.3333, 0.0716], ["N", 0.3333, 0.6667, 0.0716], ["N", 0.3333, 0.1667, 0.0716], ["N", 0.5, 0.5, 0.0716], ["N", 0.6667, 0.8333, 0.0716], ["N", 0.5, 0.0, 0.0716], ["N", 0.6667, 0.3333, 0.0716], ["N", 0.8333, 0.6667, 0.0716], ["N", 0.8333, 0.1667, 0.0716], ["Ga", 0.0, 0.5, 0.1148], ["Ga", 0.1667, 0.8333, 0.1148], ["Ga", 0.0, 0.0, 0.1148], ["Ga", 0.1667, 0.3333, 0.1148], ["Ga", 0.3333, 0.6667, 0.1148], ["Ga", 0.3333, 0.1667, 0.1148], ["Ga", 0.5, 0.5, 0.1148], ["Ga", 0.6667, 0.8333, 0.1148], ["Ga", 0.5, 0.0, 0.1148], ["Ga", 0.6667, 0.3333, 0.1148], ["Ga", 0.8333, 0.6667, 0.1148], ["Ga", 0.8333, 0.1667, 0.1148], ["N", 0.1667, 0.6667, 0.129], ["N", 0.3333, 1.0, 0.129], ["N", 0.1667, 0.1667, 0.129], ["N", 0.3333, 0.5, 0.129], ["N", 0.5, 0.8333, 0.129], ["N", 0.5, 0.3333, 0.129], ["N", 0.6667, 0.6667, 0.129], ["N", 0.8333, 1.0, 0.129], ["N", 0.6667, 0.1667, 0.129], ["N", 0.8333, 0.5, 0.129], ["N", 0.0, 0.8333, 0.129], ["N", 1.0, 0.3333, 0.129], ["Ga", 0.1667, 0.6667, 0.1723], ["Ga", 0.3333, 1.0, 0.1723], ["Ga", 0.1667, 0.1667, 0.1723], ["Ga", 0.3333, 0.5, 0.1723], ["Ga", 0.5, 0.8333, 0.1723], ["Ga", 0.5, 0.3333, 0.1723], ["Ga", 0.6667, 0.6667, 0.1723], ["Ga", 0.8333, 1.0, 0.1723], ["Ga", 0.6667, 0.1667, 0.1723], ["Ga", 0.8333, 0.5, 0.1723], ["Ga", 0.0, 0.8333, 0.1723], ["Ga", 1.0, 0.3333, 0.1723], ["N", 0.0, 0.5, 0.1864], ["N", 0.1667, 0.8333, 0.1864], ["N", 0.0, 0.0, 0.1864], ["N", 0.1667, 0.3333, 0.1864], ["N", 0.3333, 0.6667, 0.1864], ["N", 0.3333, 0.1667, 0.1864], ["N", 0.5, 0.5, 0.1864], ["N", 0.6667, 0.8333, 0.1864], ["N", 0.5, 0.0, 0.1864], ["N", 0.6667, 0.3333, 0.1864], ["N", 0.8333, 0.6667, 0.1864], ["N", 0.8333, 0.1667, 0.1864], ["Ga", 0.0, 0.5, 0.2297], ["Ga", 0.1667, 0.8333, 0.2297], ["Ga", 0.0, 0.0, 0.2297], ["Ga", 0.1667, 0.3333, 0.2297], ["Ga", 0.3333, 0.6667, 0.2297], ["Ga", 0.3333, 0.1667, 0.2297], ["Ga", 0.5, 0.5, 0.2297], ["Ga", 0.6667, 0.8333, 0.2297], ["Ga", 0.5, 0.0, 0.2297], ["Ga", 0.6667, 0.3333, 0.2297], ["Ga", 0.8333, 0.6667, 0.2297], ["Ga", 0.8333, 0.1667, 0.2297], ["N", 0.1667, 0.6667, 0.2438], ["N", 0.3333, 1.0, 0.2438], ["N", 0.1667, 0.1667, 0.2438], ["N", 0.3333, 0.5, 0.2438], ["N", 0.5, 0.8333, 0.2438], ["N", 0.5, 0.3333, 0.2438], ["N", 0.6667, 0.6667, 0.2438], ["N", 0.8333, 1.0, 0.2438], ["N", 0.6667, 0.1667, 0.2438], ["N", 0.8333, 0.5, 0.2438], ["N", 0.0, 0.8333, 0.2438], ["N", 1.0, 0.3333, 0.2438], ["H", 0.3333, 1.0, 0.2664], ["H", 0.1667, 0.1667, 0.2664], ["H", 0.3333, 0.5, 0.2664], ["H", 0.5, 0.8333, 0.2664], ["H", 0.6667, 0.6667, 0.2664], ["H", 0.6667, 0.1667, 0.2664], ["H", 0.8333, 0.5, 0.2664], ["H", 0.0, 0.8333, 0.2664], ["H", 1.0, 0.3333, 0.2664], ["O", 0.6838, 0.2927, 0.8184], ["Ta", 0.4993, 0.0335, 0.6989], ["O", 0.1561, 0.6887, 0.7541], ["O", 0.5106, 0.4863, 0.9612], ["Pr", 0.6464, 0.8985, 0.7604], ["O", 0.3027, 0.9382, 0.7025], ["Pr", 0.8261, 0.0261, 0.6874], ["Ta", 0.0758, 0.9771, 0.8714], ["O", 0.5186, 0.1936, 0.9135], ["O", 0.1799, 0.4518, 0.9143], ["O", 0.4299, 0.1012, 0.8172], ["Ta", 0.8256, 0.3436, 0.6814], ["O", 0.5216, 0.0357, 0.9594], ["O", 0.7309, 0.6312, 0.9062], ["O", 0.6705, 0.8111, 0.9591], ["O", 0.7898, 0.6492, 0.6624], ["Ta", 0.6423, 0.6489, 0.9404], ["Pr", 0.9456, 0.6267, 0.9241], ["Pr", 0.9446, 0.3089, 0.7556], ["Ta", 0.1444, 0.9861, 0.6835], ["O", 0.5006, 0.2007, 0.7141], ["O", 0.098, 0.8292, 0.8524], ["O", 0.1929, 0.7172, 0.9054], ["O", 0.1837, 0.3869, 0.7676], ["Ta", 0.222, 0.7622, 0.8601], ["O", 0.3542, 0.9456, 0.8755], ["Ta", 0.9736, 0.9483, 0.7426], ["Ta", 0.9904, 0.3237, 0.9374], ["O", 0.8352, 0.8287, 0.7702], ["O", 0.78, 0.8152, 0.7137], ["Pr", 0.2862, 0.9699, 0.9275], ["O", 0.6453, 0.9781, 0.8526], ["O", 0.3966, 0.1966, 0.7698], ["Ta", 0.2964, 0.7898, 0.78], ["Pr", 0.7266, 0.5939, 0.783], ["O", 0.1101, 0.0575, 0.771], ["O", 0.1941, 0.347, 0.6601], ["O", 0.3906, 0.6867, 0.7664], ["O", 0.5513, 0.9148, 0.7157], ["O", 0.0209, 0.4915, 0.9598], ["O", 0.9607, 0.3797, 0.8033], ["O", 0.6666, 0.8144, 0.662], ["O", 0.3082, 0.1593, 0.9584], ["O", 0.7079, 0.1361, 0.7746], ["Ta", 0.6592, 0.196, 0.9365], ["O", 0.8027, 0.6537, 0.9611], ["O", 0.3447, 0.3621, 0.7175], ["O", 0.8421, 0.2559, 0.8584], ["O", 0.0744, 0.0809, 0.7087], ["O", 0.8445, 0.3491, 0.9187], ["Ta", 0.4957, 0.3459, 0.7338], ["O", 0.9713, 0.1937, 0.9065], ["O", 0.1187, 0.8208, 0.6607], ["O", 0.3364, 0.6916, 0.9561], ["O", 0.064, 0.5694, 0.8556], ["O", 0.2184, 0.1167, 0.8943], ["O", 0.915, 0.9968, 0.8663], ["O", 0.4843, 0.6278, 0.71], ["Ta", 0.5329, 0.7891, 0.8441], ["O", 0.5265, 0.0191, 0.6593], ["Ta", 0.896, 0.4471, 0.8327], ["O", 0.9145, 0.4469, 0.7166], ["O", 0.3735, 0.7045, 0.8747], ["O", 0.7267, 0.1769, 0.7055], ["O", 0.8331, 0.1864, 0.9612], ["O", 0.3109, 0.6456, 0.6612], ["Ta", 0.5781, 0.1903, 0.7853], ["O", 0.2145, 0.5097, 0.7144], ["O", 0.9893, 0.4987, 0.6611], ["O", 0.1278, 0.2998, 0.961], ["O", 0.5847, 0.776, 0.8068], ["O", 0.494, 0.5212, 0.661], ["Ta", 0.3141, 0.6367, 0.9163], ["O", 0.6775, 0.3348, 0.9628], ["O", 0.3307, 0.7667, 0.8241], ["O", 0.4782, 0.3785, 0.8798], ["O", 0.1903, 0.8792, 0.7949], ["O", 0.0317, 0.8598, 0.9046], ["O", 0.7615, 0.4606, 0.8664], ["O", 0.681, 0.3456, 0.6613], ["Ta", 0.6646, 0.6642, 0.6884], ["O", 0.6066, 0.518, 0.8259], ["O", 0.8905, 0.5844, 0.8115], ["O", 0.8663, 0.2181, 0.6578], ["Pr", 0.5498, 0.1737, 0.8623], ["O", 0.0421, 0.8454, 0.7196], ["O", 0.2925, 0.1268, 0.6621], ["Ta", 0.3391, 0.509, 0.7479], ["Pr", 0.1195, 0.6723, 0.7015], ["O", 0.6533, 0.3597, 0.7626], ["O", 0.6179, 0.7068, 0.8639], ["Ta", 0.3239, 0.5035, 0.6813], ["O", 0.4849, 0.4829, 0.7643], ["O", 0.4458, 0.9623, 0.7693], ["O", 0.1767, 0.087, 0.8335], ["O", 0.8782, 0.0621, 0.7414], ["O", 0.9955, 0.9791, 0.6589], ["O", 0.4703, 0.6049, 0.9171], ["O", 0.6857, 0.0732, 0.9061], ["Pr", 0.3235, 0.3188, 0.9229], ["Ta", 0.2485, 0.0662, 0.7979], ["O", 0.1241, 0.8062, 0.9595], ["Ta", 0.8237, 0.1048, 0.8779], ["Ta", 0.6356, 0.5315, 0.8657], ["O", 0.6411, 0.506, 0.715]]}, "structure_after_r2scan": {"lattice_angstrom": [[9.567, 5.524, 0.0], [-9.567, 5.524, 0.0], [0.0, 0.0, 45.23]], "sites_fractional": [["Ga", 0.0023, 0.5028, 0.6197], ["Ga", 0.1619, 0.8322, 0.6202], ["Ga", 0.9993, 0.9974, 0.6184], ["Ga", 0.1685, 0.3338, 0.6196], ["Ga", 0.3322, 0.6673, 0.6198], ["Ga", 0.3297, 0.1636, 0.6219], ["Ga", 0.5012, 0.5024, 0.6193], ["Ga", 0.6657, 0.8305, 0.6212], ["Ga", 0.5032, 0.0034, 0.62], ["Ga", 0.6682, 0.336, 0.6205], ["Ga", 0.8313, 0.6659, 0.6214], ["Ga", 0.8385, 0.1753, 0.6177], ["N", 0.1678, 0.6696, 0.6061], ["N", 0.3331, 0.999, 0.6069], ["N", 0.1668, 0.1664, 0.6058], ["N", 0.3348, 0.5023, 0.6053], ["N", 0.5007, 0.8343, 0.607], ["N", 0.4978, 0.3314, 0.6077], ["N", 0.667, 0.6674, 0.6054], ["N", 0.8318, 0.0017, 0.6068], ["N", 0.6683, 0.1703, 0.6054], ["N", 0.834, 0.5018, 0.606], ["N", 0.9958, 0.8297, 0.6051], ["N", 0.0066, 0.3395, 0.6047], ["Ga", 0.1668, 0.6672, 0.563], ["Ga", 0.3331, 0.9998, 0.5635], ["Ga", 0.1672, 0.167, 0.563], ["Ga", 0.3335, 0.5004, 0.5628], ["Ga", 0.5003, 0.8333, 0.5634], ["Ga", 0.4995, 0.3327, 0.5636], ["Ga", 0.6673, 0.667, 0.5629], ["Ga", 0.8327, 0.9997, 0.5632], ["Ga", 0.6667, 0.1674, 0.5627], ["Ga", 0.8335, 0.5008, 0.5632], ["Ga", 0.9989, 0.8319, 0.5627], ["Ga", 0.0017, 0.3349, 0.5623], ["N", 0.0, 0.5, 0.5488], ["N", 0.1667, 0.8333, 0.5488], ["N", 0.0, 0.0, 0.5488], ["N", 0.1667, 0.3333, 0.5488], ["N", 0.3333, 0.6667, 0.5488], ["N", 0.3333, 0.1667, 0.5488], ["N", 0.5, 0.5, 0.5488], ["N", 0.6667, 0.8333, 0.5488], ["N", 0.5, 0.0, 0.5488], ["N", 0.6667, 0.3333, 0.5488], ["N", 0.8333, 0.6667, 0.5488], ["N", 0.8333, 0.1667, 0.5488], ["Ga", 0.0, 0.5, 0.5055], ["Ga", 0.1667, 0.8333, 0.5055], ["Ga", 0.0, 0.0, 0.5055], ["Ga", 0.1667, 0.3333, 0.5055], ["Ga", 0.3333, 0.6667, 0.5055], ["Ga", 0.3333, 0.1667, 0.5055], ["Ga", 0.5, 0.5, 0.5055], ["Ga", 0.6667, 0.8333, 0.5055], ["Ga", 0.5, 0.0, 0.5055], ["Ga", 0.6667, 0.3333, 0.5055], ["Ga", 0.8333, 0.6667, 0.5055], ["Ga", 0.8333, 0.1667, 0.5055], ["N", 0.1667, 0.6667, 0.4913], ["N", 0.3333, 1.0, 0.4913], ["N", 0.1667, 0.1667, 0.4913], ["N", 0.3333, 0.5, 0.4913], ["N", 0.5, 0.8333, 0.4913], ["N", 0.5, 0.3333, 0.4913], ["N", 0.6667, 0.6667, 0.4913], ["N", 0.8333, 1.0, 0.4913], ["N", 0.6667, 0.1667, 0.4913], ["N", 0.8333, 0.5, 0.4913], ["N", 0.0, 0.8333, 0.4913], ["N", 1.0, 0.3333, 0.4913], ["Ga", 0.1667, 0.6667, 0.4481], ["Ga", 0.3333, 1.0, 0.4481], ["Ga", 0.1667, 0.1667, 0.4481], ["Ga", 0.3333, 0.5, 0.4481], ["Ga", 0.5, 0.8333, 0.4481], ["Ga", 0.5, 0.3333, 0.4481], ["Ga", 0.6667, 0.6667, 0.4481], ["Ga", 0.8333, 1.0, 0.4481], ["Ga", 0.6667, 0.1667, 0.4481], ["Ga", 0.8333, 0.5, 0.4481], ["Ga", 0.0, 0.8333, 0.4481], ["Ga", 1.0, 0.3333, 0.4481], ["N", 0.0, 0.5, 0.4339], ["N", 0.1667, 0.8333, 0.4339], ["N", 0.0, 0.0, 0.4339], ["N", 0.1667, 0.3333, 0.4339], ["N", 0.3333, 0.6667, 0.4339], ["N", 0.3333, 0.1667, 0.4339], ["N", 0.5, 0.5, 0.4339], ["N", 0.6667, 0.8333, 0.4339], ["N", 0.5, 0.0, 0.4339], ["N", 0.6667, 0.3333, 0.4339], ["N", 0.8333, 0.6667, 0.4339], ["N", 0.8333, 0.1667, 0.4339], ["Ga", 0.0, 0.5, 0.3906], ["Ga", 0.1667, 0.8333, 0.3906], ["Ga", 0.0, 0.0, 0.3906], ["Ga", 0.1667, 0.3333, 0.3906], ["Ga", 0.3333, 0.6667, 0.3906], ["Ga", 0.3333, 0.1667, 0.3906], ["Ga", 0.5, 0.5, 0.3906], ["Ga", 0.6667, 0.8333, 0.3906], ["Ga", 0.5, 0.0, 0.3906], ["Ga", 0.6667, 0.3333, 0.3906], ["Ga", 0.8333, 0.6667, 0.3906], ["Ga", 0.8333, 0.1667, 0.3906], ["N", 0.1667, 0.6667, 0.3765], ["N", 0.3333, 1.0, 0.3765], ["N", 0.1667, 0.1667, 0.3765], ["N", 0.3333, 0.5, 0.3765], ["N", 0.5, 0.8333, 0.3765], ["N", 0.5, 0.3333, 0.3765], ["N", 0.6667, 0.6667, 0.3765], ["N", 0.8333, 1.0, 0.3765], ["N", 0.6667, 0.1667, 0.3765], ["N", 0.8333, 0.5, 0.3765], ["N", 0.0, 0.8333, 0.3765], ["N", 1.0, 0.3333, 0.3765], ["H", 0.3333, 1.0, 0.3539], ["H", 0.1667, 0.1667, 0.3539], ["H", 0.3333, 0.5, 0.3539], ["H", 0.5, 0.8333, 0.3539], ["H", 0.6667, 0.6667, 0.3539], ["H", 0.6667, 0.1667, 0.3539], ["H", 0.8333, 0.5, 0.3539], ["H", 0.0, 0.8333, 0.3539], ["H", 1.0, 0.3333, 0.3539], ["Ga", 0.0042, 0.501, 0.0001], ["Ga", 0.1637, 0.8289, 0.9982], ["Ga", 0.0016, 0.0002, 0.0067], ["Ga", 0.163, 0.3302, 0.0007], ["Ga", 0.3333, 0.6696, 0.9977], ["Ga", 0.3331, 0.1638, 0.9979], ["Ga", 0.4991, 0.4943, 0.0019], ["Ga", 0.6658, 0.8303, 0.9994], ["Ga", 0.5026, 0.0025, 0.9988], ["Ga", 0.6684, 0.3347, 0.002], ["Ga", 0.8309, 0.6641, 0.0016], ["Ga", 0.8335, 0.1693, 0.0013], ["N", 0.1694, 0.6673, 0.0142], ["N", 0.3323, 0.997, 0.0129], ["N", 0.1686, 0.1664, 0.0149], ["N", 0.3322, 0.5004, 0.0128], ["N", 0.5016, 0.8344, 0.0129], ["N", 0.4976, 0.3281, 0.0149], ["N", 0.6641, 0.6648, 0.0152], ["N", 0.8324, 0.9992, 0.0135], ["N", 0.6669, 0.1656, 0.0152], ["N", 0.8377, 0.5016, 0.0148], ["N", 0.9985, 0.832, 0.0147], ["N", 0.9996, 0.3331, 0.0154], ["Ga", 0.1674, 0.6669, 0.0569], ["Ga", 0.3333, 0.9996, 0.0562], ["Ga", 0.169, 0.1683, 0.0581], ["Ga", 0.3332, 0.5011, 0.0567], ["Ga", 0.4995, 0.8335, 0.0565], ["Ga", 0.4993, 0.332, 0.0576], ["Ga", 0.6662, 0.6665, 0.0578], ["Ga", 0.8316, 0.9998, 0.0578], ["Ga", 0.6659, 0.1661, 0.0577], ["Ga", 0.8344, 0.5, 0.0576], ["Ga", 0.0004, 0.8317, 0.0581], ["Ga", 1.0, 0.3339, 0.0578], ["N", 0.0, 0.5, 0.0716], ["N", 0.1667, 0.8333, 0.0716], ["N", 0.0, 0.0, 0.0716], ["N", 0.1667, 0.3333, 0.0716], ["N", 0.3333, 0.6667, 0.0716], ["N", 0.3333, 0.1667, 0.0716], ["N", 0.5, 0.5, 0.0716], ["N", 0.6667, 0.8333, 0.0716], ["N", 0.5, 0.0, 0.0716], ["N", 0.6667, 0.3333, 0.0716], ["N", 0.8333, 0.6667, 0.0716], ["N", 0.8333, 0.1667, 0.0716], ["Ga", 0.0, 0.5, 0.1148], ["Ga", 0.1667, 0.8333, 0.1148], ["Ga", 0.0, 0.0, 0.1148], ["Ga", 0.1667, 0.3333, 0.1148], ["Ga", 0.3333, 0.6667, 0.1148], ["Ga", 0.3333, 0.1667, 0.1148], ["Ga", 0.5, 0.5, 0.1148], ["Ga", 0.6667, 0.8333, 0.1148], ["Ga", 0.5, 0.0, 0.1148], ["Ga", 0.6667, 0.3333, 0.1148], ["Ga", 0.8333, 0.6667, 0.1148], ["Ga", 0.8333, 0.1667, 0.1148], ["N", 0.1667, 0.6667, 0.129], ["N", 0.3333, 1.0, 0.129], ["N", 0.1667, 0.1667, 0.129], ["N", 0.3333, 0.5, 0.129], ["N", 0.5, 0.8333, 0.129], ["N", 0.5, 0.3333, 0.129], ["N", 0.6667, 0.6667, 0.129], ["N", 0.8333, 1.0, 0.129], ["N", 0.6667, 0.1667, 0.129], ["N", 0.8333, 0.5, 0.129], ["N", 0.0, 0.8333, 0.129], ["N", 1.0, 0.3333, 0.129], ["Ga", 0.1667, 0.6667, 0.1723], ["Ga", 0.3333, 1.0, 0.1723], ["Ga", 0.1667, 0.1667, 0.1723], ["Ga", 0.3333, 0.5, 0.1723], ["Ga", 0.5, 0.8333, 0.1723], ["Ga", 0.5, 0.3333, 0.1723], ["Ga", 0.6667, 0.6667, 0.1723], ["Ga", 0.8333, 1.0, 0.1723], ["Ga", 0.6667, 0.1667, 0.1723], ["Ga", 0.8333, 0.5, 0.1723], ["Ga", 0.0, 0.8333, 0.1723], ["Ga", 1.0, 0.3333, 0.1723], ["N", 0.0, 0.5, 0.1864], ["N", 0.1667, 0.8333, 0.1864], ["N", 0.0, 0.0, 0.1864], ["N", 0.1667, 0.3333, 0.1864], ["N", 0.3333, 0.6667, 0.1864], ["N", 0.3333, 0.1667, 0.1864], ["N", 0.5, 0.5, 0.1864], ["N", 0.6667, 0.8333, 0.1864], ["N", 0.5, 0.0, 0.1864], ["N", 0.6667, 0.3333, 0.1864], ["N", 0.8333, 0.6667, 0.1864], ["N", 0.8333, 0.1667, 0.1864], ["Ga", 0.0, 0.5, 0.2297], ["Ga", 0.1667, 0.8333, 0.2297], ["Ga", 0.0, 0.0, 0.2297], ["Ga", 0.1667, 0.3333, 0.2297], ["Ga", 0.3333, 0.6667, 0.2297], ["Ga", 0.3333, 0.1667, 0.2297], ["Ga", 0.5, 0.5, 0.2297], ["Ga", 0.6667, 0.8333, 0.2297], ["Ga", 0.5, 0.0, 0.2297], ["Ga", 0.6667, 0.3333, 0.2297], ["Ga", 0.8333, 0.6667, 0.2297], ["Ga", 0.8333, 0.1667, 0.2297], ["N", 0.1667, 0.6667, 0.2438], ["N", 0.3333, 1.0, 0.2438], ["N", 0.1667, 0.1667, 0.2438], ["N", 0.3333, 0.5, 0.2438], ["N", 0.5, 0.8333, 0.2438], ["N", 0.5, 0.3333, 0.2438], ["N", 0.6667, 0.6667, 0.2438], ["N", 0.8333, 1.0, 0.2438], ["N", 0.6667, 0.1667, 0.2438], ["N", 0.8333, 0.5, 0.2438], ["N", 0.0, 0.8333, 0.2438], ["N", 1.0, 0.3333, 0.2438], ["H", 0.3333, 1.0, 0.2664], ["H", 0.1667, 0.1667, 0.2664], ["H", 0.3333, 0.5, 0.2664], ["H", 0.5, 0.8333, 0.2664], ["H", 0.6667, 0.6667, 0.2664], ["H", 0.6667, 0.1667, 0.2664], ["H", 0.8333, 0.5, 0.2664], ["H", 0.0, 0.8333, 0.2664], ["H", 1.0, 0.3333, 0.2664], ["O", 0.6956, 0.2964, 0.8187], ["Ta", 0.5084, 0.0351, 0.6999], ["O", 0.176, 0.7024, 0.7523], ["O", 0.5136, 0.4836, 0.9611], ["Pr", 0.657, 0.9058, 0.7614], ["O", 0.3137, 0.9365, 0.702], ["Pr", 0.8316, 0.0278, 0.689], ["Ta", 0.0885, 0.9814, 0.8711], ["O", 0.5265, 0.1914, 0.912], ["O", 0.1841, 0.456, 0.9145], ["O", 0.4442, 0.1025, 0.8173], ["Ta", 0.8364, 0.3459, 0.6812], ["O", 0.5237, 0.0329, 0.9584], ["O", 0.7413, 0.6333, 0.9068], ["O", 0.6758, 0.8103, 0.9589], ["O", 0.7931, 0.6506, 0.6613], ["Ta", 0.6464, 0.6471, 0.9403], ["Pr", 0.9575, 0.6379, 0.9253], ["Pr", 0.9415, 0.3093, 0.7542], ["Ta", 0.1469, 0.9856, 0.6832], ["O", 0.5156, 0.2035, 0.7158], ["O", 0.1098, 0.8328, 0.8531], ["O", 0.2012, 0.7216, 0.9051], ["O", 0.1806, 0.3834, 0.7668], ["Ta", 0.2343, 0.7641, 0.8599], ["O", 0.3647, 0.949, 0.8749], ["Ta", 0.976, 0.9403, 0.7425], ["Ta", 0.9942, 0.3279, 0.9369], ["O", 0.8324, 0.8222, 0.7693], ["O", 0.7914, 0.8164, 0.7131], ["Pr", 0.2924, 0.9768, 0.9258], ["O", 0.6572, 0.9778, 0.8513], ["O", 0.4049, 0.1943, 0.7701], ["Ta", 0.3092, 0.7895, 0.7799], ["Pr", 0.7061, 0.5986, 0.7889], ["O", 0.1183, 0.0375, 0.7706], ["O", 0.2017, 0.3508, 0.6597], ["O", 0.4025, 0.6846, 0.7664], ["O", 0.5733, 0.9226, 0.715], ["O", 0.0253, 0.4952, 0.9598], ["O", 0.9639, 0.409, 0.8], ["O", 0.6743, 0.8201, 0.6618], ["O", 0.3105, 0.1577, 0.9582], ["O", 0.7151, 0.1423, 0.7739], ["Ta", 0.6629, 0.1949, 0.9359], ["O", 0.8075, 0.6528, 0.9616], ["O", 0.3533, 0.3655, 0.7172], ["O", 0.8604, 0.2566, 0.856], ["O", 0.075, 0.077, 0.7089], ["O", 0.8509, 0.3529, 0.9184], ["Ta", 0.5078, 0.3528, 0.7339], ["O", 0.9815, 0.198, 0.9064], ["O", 0.1241, 0.8222, 0.6602], ["O", 0.3401, 0.6916, 0.9568], ["O", 0.0735, 0.575, 0.8545], ["O", 0.2286, 0.1218, 0.8943], ["O", 0.9259, 0.9981, 0.8654], ["O", 0.4933, 0.6307, 0.7091], ["Ta", 0.5438, 0.7863, 0.8439], ["O", 0.536, 0.0273, 0.6599], ["Ta", 0.8996, 0.456, 0.8327], ["O", 0.9292, 0.4538, 0.7158], ["O", 0.3862, 0.7094, 0.8756], ["O", 0.7488, 0.1856, 0.707], ["O", 0.8371, 0.1861, 0.9604], ["O", 0.3154, 0.6476, 0.661], ["Ta", 0.5874, 0.1991, 0.7857], ["O", 0.2234, 0.5154, 0.7141], ["O", 0.9968, 0.501, 0.6604], ["O", 0.1307, 0.3013, 0.9611], ["O", 0.6006, 0.7678, 0.807], ["O", 0.4996, 0.5255, 0.6601], ["Ta", 0.3207, 0.6412, 0.9168], ["O", 0.6795, 0.3328, 0.9623], ["O", 0.3485, 0.7644, 0.8246], ["O", 0.4794, 0.3884, 0.8859], ["O", 0.2075, 0.8752, 0.7982], ["O", 0.0437, 0.865, 0.905], ["O", 0.7538, 0.4426, 0.8675], ["O", 0.6895, 0.3442, 0.6612], ["Ta", 0.6711, 0.6681, 0.6879], ["O", 0.5762, 0.4907, 0.8296], ["O", 0.8771, 0.595, 0.817], ["O", 0.873, 0.2173, 0.6576], ["Pr", 0.5731, 0.1632, 0.862], ["O", 0.0493, 0.8438, 0.7183], ["O", 0.297, 0.1263, 0.662], ["Ta", 0.3382, 0.5047, 0.7479], ["Pr", 0.1287, 0.675, 0.7005], ["O", 0.6602, 0.374, 0.7645], ["O", 0.6298, 0.7057, 0.8641], ["Ta", 0.332, 0.5067, 0.6811], ["O", 0.4852, 0.4786, 0.7643], ["O", 0.4559, 0.9611, 0.7685], ["O", 0.1856, 0.088, 0.8332], ["O", 0.8862, 0.0614, 0.7424], ["O", 0.0004, 0.9823, 0.6587], ["O", 0.476, 0.6082, 0.918], ["O", 0.6957, 0.0817, 0.9039], ["Pr", 0.3182, 0.3206, 0.9245], ["Ta", 0.2597, 0.0621, 0.7985], ["O", 0.1316, 0.8102, 0.9592], ["Ta", 0.8388, 0.1078, 0.8769], ["Ta", 0.6346, 0.5224, 0.868], ["O", 0.6472, 0.5063, 0.7133]]}, "definitions": "The barrier for holes is the channel's valence edge less the insulator's, and that for electrons is the insulator's conduction edge less the channel's. By our own rule, the glass's valence edge passes over one filled level for every 20 anions, which in oxides usually puts it 0.2 to 0.7 eV under the highest, and with nitrogen can put it further. Its conduction edge passes over up to as many empty levels that are spread over fewer than ten atoms.", "run_times": ["r²SCAN and HSE06 on the channel's crystal in our DFT code (4 atoms): 11 s on 16 vCPUs (Intel Xeon).", "melt, quench and vibrations of the glass with PET-MAD, 6 runs (96 atoms): 1,158 to 1,336 s each on 4 vCPUs (Intel Xeon).", "r²SCAN relaxation of the glass in our DFT code, 6 runs (96 atoms): 269 to 815 s each on 16 vCPUs (Intel Xeon).", "levels of the glass in our DFT code, once with HSE06 and twice with dielectric-dependent PBE0, 6 runs (96 atoms): 263 to 403 s each on 16 vCPUs (Intel Xeon).", "melt and quench of the insulator on the channel with PET-MAD, 10 runs (273 atoms): 866 to 1,313 s each on 16 vCPUs (AMD EPYC, Intel Xeon).", "r²SCAN relaxation of the stack in our DFT code, 10 runs (363 atoms): 395 to 1,153 s each on 16 vCPUs (Intel Xeon)."]}